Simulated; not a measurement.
{"step": "NbF5* → NbF4* + F*", "covered_by": "N(CH3)2*, 5 in the cell, or 3.3 a nm²", "face": "NbSi₂(10-12)", "about": "Part of a network of reactions for the thermal atomic layer deposition of NbSi2 on itself. The slab was cut from the crystal at rev-vdW-DF2's lattice (a = 4.810, c = 6.607 Å), and is 7.6 Å thick, with its lowest 52% of atoms held and Si outermost. In rev-vdW-DF2 it had the lowest surface energy, by only 1 to 3%, of 24 endings of 6 low-index faces that aren't polar, each in its smallest cell, at chemical potentials midway between those of the film's equilibria with its two neighbouring solids. In rev-vdW-DF2's tests of this slab with Cl, CO and an adatom, a finer k-mesh than the energies' moved an energy of adsorption by up to 0.006 eV (0.5%), a wider cell (where the site was the same) by 0.01 eV (1.0%), and more held layers by 0.03 eV (2.5%), where the percentages are of those energies' mean size.", "method": "Plane-wave PAW DFT in our DFT code. rev-vdW-DF2 made the structures and vibrations, from starts that learned potentials proposed, and r²SCAN+rVV10, optB88-vdW and RPBE are single points on those structures. optB88-vdW is close kin to rev-vdW-DF2, so their agreement shows little. RPBE has no dispersion, so it binds large fragments too weakly, to the slab and to each other. A star marks what is adsorbed. Energies are electronic, with no zero-point energy unless they say so. PET-MAD ran with D3 dispersion. The slab is Nb27Si60, with its lowest 45 atoms held, in a cell of 1.53 nm² by 25 Å, with a dipole correction. Its k-mesh is 2×2 shifted for structures and 3×3 shifted for energies, which are extrapolated from a Gaussian smearing of 0.2 eV. Each energy had a search for lower electronic states. rev-vdW-DF2's also tested for a magnet, and the other methods have spin only where it found one. In a bond or a structure the slab's atoms are marked (s) and the layer's (l), and z is from the slab's highest atom under the layer alone. Atoms count as bonded within 1.22 times the sum of their covalent radii plus 0.1 Å, and hollows of different stacking aren't told apart. Wavenumbers are with the slab held still, so by the reduced mass the stretch of a bond to one of its atoms is too low, by up to about half where that atom is much the lighter. The layer is held still too, so the stretch of a heavy atom's bond to one of its light atoms can be several times too low. The layer's copies are spectators, and whatever the equation names is added to them. Every structure has that same count, which stay whole on the slab but are arranged anew, and its energy is taken against the layer alone, as its own search arranged it, which needn't be the lowest way. What is added can squeeze the spectators into the rest of a small cell, which can cost more than on a wide face at this coverage. Only a metal atom that is added, bare or in a complex, may bond to spectators, and not if one of its ligands is their like. Any other bond to one counts as another species, and so as another step. Whether such a layer would form, or last at a process's temperature, isn't tested here. Each reactant and product is at its lowest found, in a cell of its own with the whole layer. But NbF5* was sought by landing the free molecule, so a lower form may lie behind a barrier. A path may pass through such a form, and the values still count from the given one.", "the_layer_alone_in_rev-vdW-DF2": {"copies_by_their_bonds": {"N to 1 Nb and 1 Si": 3, "N to 1 Si": 2}}, "search": "The learned potential PET-MAD began 18 scans and 40 guesses with the bonds half made, tried tops in 64 further arrangements of the spectators, and refined the lowest. DFT tried 3 of its lowest paths, and a lower one may exist. Moves between sites, of the spectators too, are taken to be faster than the step.", "known_errors": ["Against 15 barriers of small molecules on Ru, Rh, Ir and NiAl, derived from measurements (three are those of functionals that match molecular beams, one of them RPBE), the mean absolute error was 0.41 eV (46% of the mean size) in rev-vdW-DF2, 0.50 (55%) in r²SCAN+rVV10, 0.35 (39%) in optB88-vdW and 0.16 (18%) in RPBE. On average rev-vdW-DF2 put the 7 from the gas 0.56 eV (77%) too low, the 5 splittings on the surface 0.29 eV (31%) too low and the 3 recombinations 0.28 eV (22%) too high. In rev-vdW-DF2, 29 differences between them of over 0.2 eV (0.87 on average) were 58% off, and 86% had the right sign. So rev-vdW-DF2 missed our pass mark (0.2 eV and 25%, with differences under 50% off and 85% right in sign). RPBE met it. Trends between faces are barely tested. No measured case had a halogen, a precursor or a large ligand, or was on Mo or a silicide.", "In all 26 whole reactions that were checked against tabulated enthalpies (of metal halides, carbonyls and RuO₄), all four methods put the way from the gaseous precursor to the film too far uphill, by a mean 1.6 to 1.9 eV a molecule (47% to 57% of the mean size). Their spread doesn't show this error, and how it's shared among the steps is unknown.", "That check is of clean faces. Among spectators only two values were checked, water's binding among O on Ru and CO's barrier to burning among O on Rh (with 0.44 of a layer, against the measured 0.5), and the mean absolute error was 0.18 eV (20% of the mean size) in rev-vdW-DF2, 0.33 (37%) in r²SCAN+rVV10, 0.18 (21%) in optB88-vdW and 0.27 (30%) in RPBE. These are too few for a pass.", "A lower arrangement may exist. A fragment that is no step's reactant has seldom had such a start.", "Of 161 random states and tops on covered faces, a search twice as long from another seed found one lower by over 0.1 eV for 29 (18%), by 1.12 eV at most, and only a higher one for 25. It found one for 1 of the 2 that had none.", "In 14 random cases with no spin in the narrower cells, VASP's r²SCAN+rVV10 gave the saddles' heights over their two ends within 0.008 eV of this program's on average (1.0% of their mean size), and 0.04 eV at worst."], "outcome": "The top is a saddle that was converged on DFT's forces, with a negative curvature along its mode. DFT relaxations from its two sides gave the structures before and after it. Those could stop at 0.05 eV/Å, so either may be a shelf and no true minimum.", "top_above_the_reactants_eV": {"covered": {"rev-vdW-DF2": 0.0, "r²SCAN+rVV10": -0.02, "optB88-vdW": 0.0, "RPBE": -0.02, "range": "0.02 eV, of values near zero (0.02 eV without RPBE)"}, "clean": {"rev-vdW-DF2": 0.01, "r²SCAN+rVV10": 0.03, "optB88-vdW": 0.01, "RPBE": -0.03}}, "top_above_the_free_molecule_eV": {"covered": {"rev-vdW-DF2": -0.88, "r²SCAN+rVV10": -1.26, "optB88-vdW": -1.06, "RPBE": 0.84, "range": "2.10 eV, 208% of their mean size (0.38 eV without RPBE)", "signs": "differ, but only by RPBE's"}, "clean": {"rev-vdW-DF2": -0.7, "r²SCAN+rVV10": -0.99, "optB88-vdW": -0.77, "RPBE": 0.63}}, "rise_of_the_top_from_the_clean_face_eV": {"rev-vdW-DF2": -0.19, "r²SCAN+rVV10": -0.27, "optB88-vdW": -0.29, "RPBE": 0.21, "range": "0.50 eV, 208% of their mean size (0.10 eV without RPBE)", "signs": "differ, but only by RPBE's"}, "entrance": "PET-MAD pressed the molecule through the layer onto the slab and lifted it off in several ways, and DFT relaxed only the highest point of the lowest one or two, with the height of its centre held and springs that keep its bonds from stretching far, which can raise it. A point whose layer then moved by over 0.8 Å is passed over, so the easiest way in may be lower. It lay 3.6 Å from the slab, and at -0.38 eV against the free molecule in rev-vdW-DF2. So no clear barrier over the gas was seen, but the potential may hide one further in. The layer moved by up to 0.4 Å in that relaxation, so a point further in may lie higher.", "rates": {"about": "By transition-state theory, at kT/h over the highest in free energy of the top and the two sides, with no tunnelling, diffusion or count of equivalent paths. Where two fragments meet, a constant is per site, and is to be multiplied by both coverages. The adsorbate's atoms vibrate harmonically on a rigid slab, with imaginary modes and those under 50 cm⁻¹ raised to that, which understates the entropy of what is loosely bound. They leave out the layer's own vibrations and the entropy of its arrangements. The products apart have no energy here, so no rise to them is counted.", "°C": [200, 300, 400], "forward": {"rev-vdW-DF2_zero_point_change_to_the_top_eV": -0.01, "rev-vdW-DF2_prefactor_over_the_top_at_300_°C_per_s": "2.8e+12", "log10_rate_constant_per_s": {"rev-vdW-DF2": [12.5, 12.5, 12.5], "r²SCAN+rVV10": [12.7, 12.7, 12.6], "optB88-vdW": [12.5, 12.5, 12.5], "RPBE": [12.7, 12.7, 12.7], "range": [0.2, 0.2, 0.2], "range_without_RPBE": [0.2, 0.2, 0.1]}}, "from_the_gas": {"about": "Of an ideal gas that is trapped at every collision, and then either leaves or takes this step, on 15 sites a nm². It assumes a free way to where the path begins, which may be a ready hole in the layer, so the real chance may be orders of magnitude lower.", "collisions_per_site_and_s_at_10_Pa": [5900.0, 5400.0, 4900.0], "log10_chance_per_collision_if_the_way_in_is_free": {"rev-vdW-DF2": [0.0, 0.0, 0.0], "r²SCAN+rVV10": [0.0, 0.0, 0.0], "optB88-vdW": [0.0, 0.0, 0.0], "RPBE": [-14.8, -13.1, -11.9], "range": [14.8, 13.1, 11.9], "range_without_RPBE": [0.0, 0.0, 0.0]}}}, "in_rev-vdW-DF2": {"apart": {"NbF5*": "Nb to 2 Nb and 3 Si; F to 1 Si (×3); F to 1 Nb"}, "along_the_path": {"before": {"eV_against_the_top_on_the_structures_mesh": 0.0, "parting_Nb1–F5_Å": 2.29, "bonded": "Nb to 2 Nb and 3 Si; F to 1 Si (×3); F to 1 Nb"}, "top": {"eV_against_the_top_on_the_structures_mesh": 0.0, "parting_Nb1–F5_Å": 2.56, "bonded": "Nb to 2 Nb and 3 Si; F to 1 Si (×3); F to 1 Nb"}, "after": {"eV_against_the_top_on_the_structures_mesh": -0.41, "parting_Nb1–F5_Å": 3.66, "bonded": "Nb to 2 Nb and 2 Si; F to 1 Si (×2); F to 1 Nb"}}, "at_the_top": {"bonds_to_the_slab_Å": {"Nb1–Si(s)": [2.64, 2.95, 3.2], "Nb1–Nb(s)": [2.92, 3.37], "F2–Si(s)": [1.76], "F4–Si(s)": [1.86], "F5–Si(s)": [1.73], "F6–Nb(s)": [2.3]}, "own_bonds_Å": {"Nb1–F2": 2.27, "Nb1–F3": 1.92, "Nb1–F4": 2.16, "Nb1–F5": 2.56, "Nb1–F6": 2.01}, "bader_charge_e": -2.12, "bader_charges_e": {"Nb1": 1.79, "F2": -0.85, "F3": -0.65, "F4": -0.82, "F5": -0.87, "F6": -0.72}, "work_function_eV": {"the_layer_alone": 3.5, "with_it": 3.85}, "wavenumbers_cm-1": "64i 88 111 114 142 157 173 199 215 232 281 313 357 375 424 444 457 564", "to_the_nearest_spectators_Å": ["F6–H(l) 2.10", "F4–H(l) 2.31", "F2–H(l) 2.40"], "structure_Å": "Nb1 0.00 0.00 0.83; F2 2.10 0.85 0.90; F3 -0.06 1.31 2.24; F4 -2.06 0.04 1.48; F5 -0.85 -2.41 1.04; F6 1.43 -1.41 0.88; Nb(s) -1.06 -0.54 -1.84; Nb(s) 1.93 -1.71 -1.34; Si(s) -0.07 2.02 -0.86; Si(s) -0.56 -2.80 -0.62; Si(s) -2.70 0.62 -0.17; Si(s) 2.83 0.90 -0.70; H(l) 1.29 -3.45 1.39; H(l) -3.56 -1.70 1.79; H(l) 2.11 2.56 2.58"}}, "notes": ["Where a top lies below the reactants or the products, the barrier is only the rise to the higher of those.", "In RPBE the reactant lies above the free molecule at this structure, so barriers and rates from that state mean little there."], "doubts": ["Some of these results are doubtful; see the notes after them."], "notes_on_the_results": {"doubts": ["NbF5*, with the layer, moves an atom of the slab by about 0.88 Å, so it doesn't simply lie on the face as that was cut.", "In rev-vdW-DF2 1 of 7 starts of NbF5* didn't stay as they were. The lowest of those became NbF4* + F*, 0.41 eV below the given state, which may be short-lived.", "In NbF5* on the clean face one Nb–F bond is 2.40 Å, against another's 1.89, so that ligand has nearly left.", "The top, with the layer, moves an atom of the slab by about 0.88 Å, so it doesn't simply lie on the face as that was cut."]}, "run_times": ["a search for a fragment's layers with the learned potential PET-MAD (195 atoms): 8,173 s on 16 vCPUs (AMD EPYC).", "anneals by molecular dynamics, and relaxations with a learned potential, and not DFT (132 atoms): 112 s on one shared H100.", "relaxations with a learned potential, and not DFT (132 atoms): 1 s on one shared H100.", "rev-vdW-DF2 relaxation of a slab in our DFT code, 5 runs (132 atoms): 175 to 316 s each on 16 vCPUs (AMD EPYC).", "rev-vdW-DF2 single point on a slab in our DFT code, with a search for lower electronic states, 3 runs (132 to 138 atoms): 56 to 1,154 s each on 16 vCPUs (AMD EPYC, Intel Xeon).", "a search for a fragment's poses with the learned potential PET-MAD (93 atoms): 901 s on 16 vCPUs (AMD EPYC).", "a search for a step's saddles with the learned potential PET-MAD, 2 runs (93 to 138 atoms): 708 to 2,968 s each on 16 vCPUs (AMD EPYC, Intel Xeon).", "a search for a fragment's poses among spectators with the learned potential PET-MAD (138 atoms): 1,219 s on 16 vCPUs (Intel Xeon).", "rev-vdW-DF2 search for a saddle and its ends in our DFT code, with the learned potential PET-MAD choosing the steps (138 atoms): 1,615 s on 16 vCPUs (Intel Xeon).", "r²SCAN+rVV10 single point on a slab in our DFT code, with a search for lower electronic states, 2 runs (132 to 138 atoms): 257 to 367 s each on 16 vCPUs (AMD EPYC, Intel Xeon).", "optB88-vdW single point on a slab in our DFT code, with a search for lower electronic states, 2 runs (132 to 138 atoms): 206 to 257 s each on 16 vCPUs (AMD EPYC, Intel Xeon).", "RPBE single point on a slab in our DFT code, with a search for lower electronic states, 2 runs (132 to 138 atoms): 64 to 94 s each on 16 vCPUs (AMD EPYC, Intel Xeon).", "rev-vdW-DF2 force constants of an adsorbate by finite differences in our DFT code (138 atoms): 1,468 s on 16 vCPUs (Intel Xeon)."]}